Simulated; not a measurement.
{"film": "amorphous In–Ga–Zn oxide (In:Ga:Zn = 10:1:1)", "defect": "one added H", "series": "Added H atoms in amorphous In–Ga–Zn oxide (In:Ga:Zn = 10:1:1), from site to site", "method": "Plane-wave PAW DFT in our DFT code, at the one k-point (¼, ¼, ¼) and at the film's own fixed lattice. r²SCAN found the structures, with the middle of a smooth cutoff at 330 eV in the searches and then at 540 eV. HSE06, DD-PBE0 and HISS are single points at those structures, at 510 eV. DD-PBE0 has 1/ε∞ = 0.25 of exact exchange, by the film's calculated ε∞, and HISS is a double range-separated hybrid. An even number of electrons was relaxed without spin, and then tested for a lower magnetic state in r²SCAN, but in the hybrids only at saddles with a narrow gap. \"HSE06, relaxed\" is no single point, but has each structure converged again in HSE06. At each charge DFT relaxed starting structures about the site, and for a full shell that stayed there a learned potential proposed more. The lowest form at the site was taken, which needn't be the lowest in the cell. Where hops were searched, it then settled, step by step, into any lower minimum that it reaches with its electrons kept, either over less than 0.2 eV or, if that minimum is no hop away, by a way no higher than its lowest hop. Values are for the settled form unless they say otherwise. H was searched throughout one sphere, of radius 3.5 Å about an O, so its forms lie at different places. At +1 it's a hydroxyl. At −1 it was searched as H⁻ on metal, and separately as a hydroxyl beside two electrons that metals trap within 4.2 Å of the H, and a level takes the lower of those in each method unless it says otherwise. That second search mostly began by drawing two metals together as the O between them made way. It had no learned potential, hops or settling, so how fast its form arises is unknown, and charge 0 wasn't started from it. A hop moves an O or H by over 1.5 Å to another site, or changes what an H is bonded to. It keeps any trapped electrons at every minimum and saddle on its way, and in r²SCAN has a barrier back of at least 0.15 eV. Its barrier is r²SCAN's highest saddle over the start, with no zero-point energy or correction for images. Where it has several, those within 0.1 eV of that one were tested too, and some lower ones, as where its prefactor is large. Its rate adds the waiting time over any of them that lengthens the wait by a quarter or more in some method. An untested one may still be the slowest. A rate is along that one way, and counts no time in any minimum but the start. A hop's end may fall further. A single hop may be undone, so these aren't the activation energies of diffusion. Climbing-image nudged elastic bands (NEBs) ran towards the likeliest neighbouring minima. A saddle was sought at each hump, and any that converged was relaxed down both sides, until saddles, or NEBs with no hump, joined the two ends, or a few rounds had run. The lowest hops found are given, with each sort of end in turn. Rates are from harmonic transition-state theory with quantum modes and no thermal expansion, times Skodje and Truhlar's tunnelling factor for a parabolic barrier. A prefactor is one saddle's rate divided by exp(−barrier/kT), so it includes the zero-point energy, which the barrier leaves out. Every method's rate has r²SCAN's prefactor, in which any other mode within 15 cm⁻¹ of zero counts as 15. The modes are the whole cell's, at the lower cutoff. Structures and charges are r²SCAN's. In, Ga and Zn count as bonded to O within 2.65, 2.35 and 2.5 Å, and to H within 2.45, 2.2 and 2.25. A bond to O is broken or made if it passes that by 0.15 Å on both sides. Coordinates are in Å from the O, the vacant site, the H or the middle of two H.", "film's_making": "The film is modelled by 7 cubic, periodic and stoichiometric cells of 177 atoms, with no surface and no hydrogen of their own. A learned potential cooled each from a melt, at 30 K/ps from 1,900 to 700 K, at no pressure. Most compositions were cooled more slowly, but those like this one then tend to crystallise. 1 more of this film's cells was dropped for beginning to crystallise. r²SCAN relaxed the cells to zero pressure, though a cube keeps a shear stress of about 1 GPa, and aged them: it put a vacancy (neutral, and +2) or a proton at each O, or a hydride beside each metal atom, relaxed, undid that and relaxed again, and kept any form that was over 0.04 eV lower with no O–O or metal–metal bond. A wider search can still find lower ones. A sputtered or ALD film isn't made so, and its structure may differ.", "known_errors": "At 34 sites r²SCAN's search was repeated with twice the effort and another seed. Of their 50 lowest barriers, 37 stayed within 0.05 eV. The rest moved by a median of 24%, and three several-fold, mostly as the defect began in another form. At the full cutoff and with opposite finite differences, 12 hops' r²SCAN prefactors moved by 0.08 of a decade (root mean square; 20%), but the harmonic approximation itself wasn't tested. Converged again in cells eight times as large, in r²SCAN at the lower cutoff, 61 barriers moved by 0.10 eV (root mean square; 12% of their mean), and most where the defect rearranges the film widely. Nine more had saddles whose filled level lay over r²SCAN's conduction edge or within 0.3 eV of it, and at least four of those ionised. Even with their electrons kept at the defect, the nine fell by 25% on average (17% in HSE06 at those structures), and two by over 75%. At the same structures, 31 r²SCAN barriers differed in VASP by 0.05 eV (root mean square; 6%). Against the RPA at the same structures, 36 barriers of defects with H were on average 12% lower in r²SCAN, and 7 to 8% in HSE06 and DD-PBE0, while HISS's scattered by 12%. For 24 of bare vacancies, the root mean square difference was 5% in HSE06 and DD-PBE0, 10% in r²SCAN and 14% in HISS. ", "lab_check": "We found no measurement of single hops in a film, or of H⁻'s, so only H⁺'s long-range diffusion was tested. For H⁺ in crystalline In₂O₃, HSE06's diffusivity at 450 °C was 6 times the measured one, within our bar of 30 times, but its activation energy was 44% (0.21 eV) too high, which misses our bar of 25%. In amorphous InGaZnO₄, HSE06's diffusivity (a geometric mean of eight cells) was off from four measured ones by a factor of 12 (from the logarithms' root mean square), within the bar of 30, being about 12 times too low at 100 °C and 19 times too high at 400. Its activation energy was 54% (0.44 eV) over the slope through those four, which misses the bar of 25%, and the other methods' were 46 to 68% over. The search was widened after the first comparison, in which HSE06 had a factor of 14 and 61%. The four are from one study, by way of a later paper's figure, of films rich in H whose ratio we took to be 1:1:1, and don't lie on one line: deuterium's slope up to 200 °C is 0.89 eV, and H's from 300 °C is 1.29. In crystalline ZnO, where we set no bar as measured slopes disagree, HSE06's diffusivity at 300 °C was about 85 times two measured ones, which traps may lower. Models of films' anneals and transistors' drift that were built on like calculations have missed their tests against measurements.", "cell": {"atoms": "In60 Ga6 Zn6 O105", "side_Å": 13.24, "film's_density_g/cm³": 6.57}, "site": "cell 3, site 85, an O that was chosen at random, apart from its cell's others", "charges": [{"charge": "+1", "start": {"hydrogen_is": "a hydroxyl", "hydrogen": [{"nearest_O_Å": 0.971, "next_O_Å": 2.29, "between_those_O_Å": 3.16, "nearest_O's_metals": "In at 2.23 Å (6 O), In at 2.35 Å (6 O), In at 2.41 Å (6 O)", "Bader_charge_e": 0.56}]}, "search": "17 relaxations at neighbouring places, 26 NEBs and 26 saddles", "hops": [{"hop": "the proton moves to another O", "saddles_on_the_way": 2, "H_moves_Å": [0.92], "film's_change": {"furthest_move": "O by 1.06 Å", "move_over_0.5_Å": "3 O", "bonds_broken": "2 In–O and 1 Zn–O", "bonds_made": "3 In–O"}, "saddle": {"its_unstable_mode_moves_most": "H", "hydrogen": [{"nearest_O_Å": 1.213, "next_O_Å": 1.26, "between_those_O_Å": 2.46, "nearest_O's_metals": "In at 2.16 Å (6 O), In at 2.25 Å (6 O), In at 2.32 Å (5 O)"}], "atoms_within_3.5_Å_of_the_moving_H_xyz": "H 0.00 0.00 0.00; O 0.43 -1.04 -0.46; O -0.69 1.00 0.36; In -0.28 0.18 -2.31; In -0.78 0.18 2.36; O 1.22 -0.39 2.36; O -2.00 -0.77 -1.64; In -1.42 -2.30 -0.20; O 0.73 1.87 -1.84; In 1.82 -1.97 0.89; O -2.25 -1.04 1.41; In 0.24 2.94 -0.05; In -2.93 0.41 -0.07; O 3.40 -0.45 0.45", "imaginary_wavenumber_cm⁻¹": 1033}, "end": {"hydrogen_is": "a hydroxyl", "hydrogen": [{"nearest_O_Å": 0.989, "next_O_Å": 1.87, "between_those_O_Å": 2.76, "nearest_O's_metals": "In at 2.18 Å (6 O), In at 2.32 Å (6 O), In at 2.42 Å (5 O)", "Bader_charge_e": 0.6}]}, "end_over_the_start_eV": {"r²SCAN": 0.43, "HSE06": 0.46, "DD-PBE0": 0.46, "HISS": 0.47, "HSE06, relaxed": 0.46}, "barrier's_range_across_methods": {"eV": 0.15, "percent_of_their_mean": 24}, "zero-point_change_eV": -0.15, "rates": {"100 °C": {"prefactor_THz": 1800.0, "log10_of_the_rate_per_second": {"r²SCAN": 7.4, "HSE06": 6.5, "DD-PBE0": 6.5, "HISS": 5.3, "HSE06, relaxed": 6.6}, "range_in_decades": 2.1, "H's_rate_over_D's": 2.9}, "250 °C": {"prefactor_THz": 620.0, "log10_of_the_rate_per_second": {"r²SCAN": 9.2, "HSE06": 8.5, "DD-PBE0": 8.5, "HISS": 7.7, "HSE06, relaxed": 8.6}, "range_in_decades": 1.5, "H's_rate_over_D's": 2.4}, "400 °C": {"prefactor_THz": 350.0, "log10_of_the_rate_per_second": {"r²SCAN": 10.2, "HSE06": 9.7, "DD-PBE0": 9.7, "HISS": 9.0, "HSE06, relaxed": 9.7}, "range_in_decades": 1.2, "H's_rate_over_D's": 2.1}}}, {"hop": "the proton moves to another O", "saddles_on_the_way": 3, "at_the_highest": "H turns on its O", "H_moves_Å": [2.72], "film's_change": {"furthest_move": "O by 1.09 Å", "move_over_0.5_Å": "4 O and 3 In", "bonds_broken": "4 In–O and 1 Zn–O", "bonds_made": "4 In–O"}, "saddle": {"its_unstable_mode_moves_most": "H", "hydrogen": [{"nearest_O_Å": 0.961, "next_O_Å": 2.37, "between_those_O_Å": 3.12, "nearest_O's_metals": "In at 2.14 Å (6 O), In at 2.18 Å (5 O)", "Bader_charge_e": 0.53}], "atoms_within_3.5_Å_of_the_moving_H_xyz": "H 0.00 0.00 0.00; O 0.46 0.25 0.80; In -2.06 -0.98 0.28; O -2.00 0.70 -1.06; O -0.74 -1.87 -1.29; In 1.61 1.95 0.17; In 1.11 -1.09 -2.01; O 1.97 0.70 -1.53; In 0.50 -1.01 2.58; O -0.91 -2.22 1.60; O -2.33 0.54 1.66; O 1.85 -2.60 -0.59; In -1.00 1.88 -2.47; O 0.39 3.18 -1.21", "imaginary_wavenumber_cm⁻¹": 344}, "end": {"hydrogen_is": "a hydroxyl", "hydrogen": [{"nearest_O_Å": 0.982, "next_O_Å": 1.8, "between_those_O_Å": 2.66, "nearest_O's_metals": "In at 2.12 Å (6 O), In at 2.30 Å (6 O), In at 2.40 Å (6 O)", "Bader_charge_e": 0.57}]}, "end_over_the_start_eV": {"r²SCAN": 0.42, "HSE06": 0.5, "DD-PBE0": 0.5, "HISS": 0.64, "HSE06, relaxed": 0.47}, "barrier_eV": {"r²SCAN": 0.64, "HSE06": 0.71, "DD-PBE0": 0.71, "HISS": 0.78, "HSE06, relaxed": 0.7}, "barrier's_range_across_methods": {"eV": 0.14, "percent_of_their_mean": 19}, "zero-point_change_eV": -0.05, "other_saddles_that_slow_it": [{"over_r²SCAN's_highest_eV": {"r²SCAN": -0.15, "HSE06": -0.07, "DD-PBE0": -0.06, "HISS": 0.09}, "imaginary_wavenumber_cm⁻¹": 687, "zero-point_change_eV": -0.17, "prefactor_THz": {"100 °C": 2500.0, "250 °C": 770.0, "400 °C": 410.0}}], "rates": {"100 °C": {"prefactor_THz": 72.0, "log10_of_the_rate_per_second": {"r²SCAN": 5.2, "HSE06": 4.2, "DD-PBE0": 4.2, "HISS": 3.2, "HSE06, relaxed": 4.3}, "range_in_decades": 2.0, "H's_rate_over_D's": 1.4}, "250 °C": {"prefactor_THz": 61.0, "log10_of_the_rate_per_second": {"r²SCAN": 7.6, "HSE06": 6.9, "DD-PBE0": 6.9, "HISS": 6.1, "HSE06, relaxed": 7.0}, "range_in_decades": 1.5, "H's_rate_over_D's": 1.4}, "400 °C": {"prefactor_THz": 58.0, "log10_of_the_rate_per_second": {"r²SCAN": 9.0, "HSE06": 8.4, "DD-PBE0": 8.4, "HISS": 7.7, "HSE06, relaxed": 8.5}, "range_in_decades": 1.2, "H's_rate_over_D's": 1.3}}, "notes": ["Its rates, and H's over D's (in r²SCAN), count the other saddle given too, while the barrier and the prefactor beside them are those of r²SCAN's highest alone. A height over it is from single points at both saddles, as the search left them, with spin tested only at a narrow gap. Relaxed HSE06 takes HSE06's."]}, {"hop": "the proton moves to another O", "saddles_on_the_way": 2, "H_moves_Å": [2.01], "film's_change": {"furthest_move": "In by 1.22 Å", "move_over_0.5_Å": "2 In and 4 O", "bonds_broken": "3 In–O and 1 Zn–O", "bonds_made": "5 In–O"}, "saddle": {"its_unstable_mode_moves_most": "H", "hydrogen": [{"nearest_O_Å": 1.21, "next_O_Å": 1.28, "between_those_O_Å": 2.44, "nearest_O's_metals": "In at 2.17 Å (5 O), In at 2.25 Å (6 O), In at 2.35 Å (5 O)", "Bader_charge_e": 0.58}], "atoms_within_3.5_Å_of_the_moving_H_xyz": "H 0.00 0.00 0.00; O -1.14 -0.29 -0.29; O 0.99 0.79 0.19; In -0.59 1.82 -0.86; In -1.51 -1.18 1.65; O 0.45 -1.84 1.71; In 2.24 -0.38 1.44; O -0.20 0.69 -2.67; In -0.82 -1.23 -2.42; O -1.67 0.70 2.58; O -0.18 -2.90 -1.29; O 2.64 -1.90 -0.16; O -1.71 2.90 0.49; In 1.85 1.13 -2.72", "imaginary_wavenumber_cm⁻¹": 1156}, "end": {"hydrogen_is": "a hydroxyl", "hydrogen": [{"nearest_O_Å": 0.972, "next_O_Å": 2.36, "between_those_O_Å": 2.99, "nearest_O's_metals": "In at 2.18 Å (6 O), In at 2.20 Å (6 O)", "Bader_charge_e": 0.56}]}, "end_over_the_start_eV": {"r²SCAN": 0.18, "HSE06": 0.26, "DD-PBE0": 0.26, "HISS": 0.32, "HSE06, relaxed": 0.25}, "barrier_eV": {"r²SCAN": 0.98, "HSE06": 1.07, "DD-PBE0": 1.08, "HISS": 1.21, "HSE06, relaxed": 1.07}, "barrier's_range_across_methods": {"eV": 0.23, "percent_of_their_mean": 21}, "zero-point_change_eV": -0.15, "rates": {"100 °C": {"prefactor_THz": 9000.0, "log10_of_the_rate_per_second": {"r²SCAN": 2.7, "HSE06": 1.5, "DD-PBE0": 1.4, "HISS": -0.4, "HSE06, relaxed": 1.6}, "range_in_decades": 3.1, "H's_rate_over_D's": 6.4}, "250 °C": {"prefactor_THz": 1800.0, "log10_of_the_rate_per_second": {"r²SCAN": 5.8, "HSE06": 4.9, "DD-PBE0": 4.8, "HISS": 3.6, "HSE06, relaxed": 5.0}, "range_in_decades": 2.2, "H's_rate_over_D's": 3.4}, "400 °C": {"prefactor_THz": 820.0, "log10_of_the_rate_per_second": {"r²SCAN": 7.6, "HSE06": 6.9, "DD-PBE0": 6.8, "HISS": 5.8, "HSE06, relaxed": 6.9}, "range_in_decades": 1.7, "H's_rate_over_D's": 2.6}}}]}, {"charge": "−1", "start": {"hydrogen_is": "H on metal", "hydrogen": [{"nearest_O_Å": 2.411, "its_metals": "In at 1.87 Å (5 O), In at 2.19 Å (5 O)", "Bader_charge_e": -0.44}]}, "search": "22 relaxations at neighbouring places, 20 NEBs and 22 saddles", "ionising": "It can give electrons to the conduction band, as it becomes a hydroxyl. In r²SCAN the lowest such way found has its top 0.79 eV over the start. That is only an upper bound, and has no rate, since the band lies well over its true edge at this k-point.", "hops": [{"hop": "H moves among the metals", "saddles_on_the_way": 1, "H_moves_Å": [2.78], "film's_change": {"furthest_move": "O by 1.28 Å", "move_over_0.5_Å": "3 O and 3 In", "bonds_broken": "4 In–O", "bonds_made": "4 In–O"}, "saddle": {"its_unstable_mode_moves_most": "H", "hydrogen": [{"nearest_O_Å": 2.187, "its_metals": "In at 1.78 Å (4 O), In at 2.04 Å (5 O), In at 2.32 Å (4 O)", "Bader_charge_e": -0.41}], "atoms_within_3.5_Å_of_the_moving_H_xyz": "H 0.00 0.00 0.00; In 1.18 1.28 0.36; In -1.73 -1.02 0.33; O -1.85 1.00 0.61; In 0.99 -1.28 -1.66; O 2.29 -0.45 -0.27; O -0.74 -2.32 -1.00; O 0.50 0.33 -2.94; O -2.71 -0.14 -1.61; O -0.97 -2.56 1.75; O 0.36 2.88 1.55; In -1.42 1.82 2.48; O 2.19 2.50 -0.96; O -0.86 2.68 -2.06", "imaginary_wavenumber_cm⁻¹": 214}, "end": {"hydrogen_is": "H on metal", "hydrogen": [{"nearest_O_Å": 2.335, "its_metals": "In at 1.94 Å (4 O), In at 2.14 Å (5 O), In at 2.30 Å (5 O), In at 2.44 Å (5 O)", "Bader_charge_e": -0.48}]}, "end_over_the_start_eV": {"r²SCAN": 0.28, "HSE06": 0.23, "DD-PBE0": 0.23, "HISS": 0.15, "HSE06, relaxed": 0.26}, "barrier's_range_across_methods": {"eV": 0.02, "percent_of_their_mean": 3}, "zero-point_change_eV": -0.01, "rates": {"100 °C": {"prefactor_THz": 7.9, "log10_of_the_rate_per_second": {"r²SCAN": 4.7, "HSE06": 5.0, "DD-PBE0": 5.0, "HISS": 4.9, "HSE06, relaxed": 4.8}, "range_in_decades": 0.2, "H's_rate_over_D's": 1.2}, "250 °C": {"prefactor_THz": 8.6, "log10_of_the_rate_per_second": {"r²SCAN": 7.1, "HSE06": 7.3, "DD-PBE0": 7.3, "HISS": 7.3, "HSE06, relaxed": 7.2}, "range_in_decades": 0.2, "H's_rate_over_D's": 1.2}, "400 °C": {"prefactor_THz": 9.1, "log10_of_the_rate_per_second": {"r²SCAN": 8.4, "HSE06": 8.6, "DD-PBE0": 8.6, "HISS": 8.5, "HSE06, relaxed": 8.5}, "range_in_decades": 0.1, "H's_rate_over_D's": 1.2}}}, {"hop": "H moves among the metals", "saddles_on_the_way": 1, "H_moves_Å": [3.8], "film's_change": {"furthest_move": "O by 0.64 Å", "move_over_0.5_Å": "2 O", "bonds_broken": "1 In–O"}, "saddle": {"its_unstable_mode_moves_most": "H", "hydrogen": [{"nearest_O_Å": 2.127, "its_metals": "In at 2.00 Å (4 O), In at 2.00 Å (5 O)", "Bader_charge_e": -0.38}], "atoms_within_3.5_Å_of_the_moving_H_xyz": "H 0.00 0.00 0.00; In 1.29 -1.28 -0.83; In -0.29 1.62 -1.15; O 0.34 -1.14 1.76; O 0.47 0.02 -2.32; O 1.51 2.11 0.07; O -2.41 1.37 -1.02; In -3.05 -0.54 -0.71; In 0.08 0.36 3.19; O -1.17 1.96 2.34; O -2.44 -2.18 0.44; O 0.21 -3.04 -1.41; Ga 2.81 1.38 1.24", "imaginary_wavenumber_cm⁻¹": 200}, "end": {"hydrogen_is": "H on metal", "hydrogen": [{"nearest_O_Å": 2.365, "its_metals": "Ga at 1.77 Å (5 O), In at 1.79 Å (5 O)", "Bader_charge_e": -0.45}]}, "end_over_the_start_eV": {"r²SCAN": -0.57, "HSE06": -0.62, "DD-PBE0": -0.62, "HISS": -0.72, "HSE06, relaxed": -0.6}, "barrier_eV": {"r²SCAN": 0.92, "HSE06": 0.99, "DD-PBE0": 0.99, "HISS": 1.13, "HSE06, relaxed": 1.01}, "barrier's_range_across_methods": {"eV": 0.21, "percent_of_their_mean": 21}, "zero-point_change_eV": -0.05, "rates": {"100 °C": {"prefactor_THz": 19.0, "log10_of_the_rate_per_second": {"HSE06": -0.1, "DD-PBE0": -0.2, "HISS": -2.0, "HSE06, relaxed": -0.3}, "range_in_decades": 1.9, "H's_rate_over_D's": 1.4}, "250 °C": {"prefactor_THz": 14.0, "log10_of_the_rate_per_second": {"HSE06": 3.6, "DD-PBE0": 3.6, "HISS": 2.3, "HSE06, relaxed": 3.5}, "range_in_decades": 1.4, "H's_rate_over_D's": 1.3}, "400 °C": {"prefactor_THz": 12.0, "log10_of_the_rate_per_second": {"HSE06": 5.7, "DD-PBE0": 5.6, "HISS": 4.6, "HSE06, relaxed": 5.6}, "range_in_decades": 1.1, "H's_rate_over_D's": 1.2}}, "notes": ["At the saddle, in r²SCAN, the highest filled level lies over the conduction edge or within 0.3 eV of it, so in a larger cell the band may take its electrons."]}]}], "note_on_the_runs": "A run of rough relaxations has up to four, with the time of all and the steps of the longest.", "run_times": ["rough r²SCAN relaxations of a search, in our DFT code, 11 runs (178 atoms): 121 to 601 s each on 8 vCPUs (AMD EPYC, Intel Xeon).", "rough r²SCAN bands, with their saddles and descents, in our DFT code, 46 runs (178 atoms): 95 to 2,172 s each on 8 vCPUs (AMD EPYC, Intel Xeon).", "r²SCAN saddle search and single point, in our DFT code, 6 runs (178 atoms): 242 to 373 s each on 8 vCPUs (AMD EPYC, Intel Xeon).", "single points in HSE06, DD-PBE0, HISS, with the search for lower states, in our DFT code, 10 runs (178 atoms): 39 to 111 s each on one H200.", "HSE06 saddle search and single point, in our DFT code, 5 runs (178 atoms): 30 to 38 s each on one H200.", "r²SCAN relaxation and single point, in our DFT code, 5 runs (178 atoms): 211 to 340 s each on 8 vCPUs (AMD EPYC, Intel Xeon).", "HSE06 relaxation and single point, in our DFT code, 5 runs (178 atoms): 23 to 36 s each on one H200.", "the whole cell's rough r²SCAN force constants, by finite differences, in our DFT code, 7 runs (178 atoms): 204 to 278 s each on one H200.", "the whole cell's rough r²SCAN force constants, by finite differences, in our DFT code (178 atoms): 217 s on one H100.", "single points in r²SCAN, HSE06, DD-PBE0, HISS, with the search for lower states, in our DFT code, 2 runs (178 atoms): 48 to 65 s each on one H100."]}